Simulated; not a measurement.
{"material": "HfO2 with Gd on 6.25% of the cation sites and compensating vacancies on 1.56% of the O sites, as a (111) film at -2% biaxial strain", "wanted": "its permittivity, stiffness and piezoelectric constants", "series": ["Fluorite oxides with 2 Gd on cation sites and 1 anion vacancy, in a cell of 32 formula units, as a (111) film at -2% strain: the host changes", "HfO2 with 2 X on cation sites and 1 anion vacancy, in a cell of 32 formula units, as a (111) film at -2% strain: the element X changes", "HfO2 with 2 Gd on cation sites and 1 anion vacancy, in a cell of 32 formula units, as a (111) film: the strain changes", "HfO2 with 2n Gd on cation sites and n anion vacancies, in a cell of 32 formula units, as a (111) film at -2% strain: the number n changes"], "method": "Plane-wave PAW DFT in our DFT code, at 0 K, in a neutral periodic cell of 32 formula units, Hf30Gd2O63, with a smooth cutoff centred at 570 eV (510 in HSE06). Structures were searched with the learned potential PET-MAD, and relaxed on the forces of r²SCAN+rVV10. The cations are in one fixed quasi-random arrangement. Vacancies and guest anions are on the lowest sites that a search of each stress-free phase found. The search for the tetragonal phase leans against forms in which Hf and Zr lose their eighth bond, so such a form can lie lower. The film is a bulk cell with no surfaces, whose plane is held at this strain from the same composition's stress-free polar phase (positive is tensile). It can stretch and shear out of that plane. The other phases are clamped to that plane, each in the lowest of the orientations that fit it best. One that wasn't found may last in an orientation that fits less well. The 4f shell of Gd is held in the core. Values in r²SCAN, PBEsol and LDA are each relaxed again in that functional, on its own lattice. Gaps are between the last filled and the first empty level on four k-points that include Γ, after a search for lower electronic states, and HSE06's are on the r²SCAN+rVV10 structures. Optical permittivities and Born charges are by perturbation theory, on k-points that our DFT code refines. The ions' harmonic response, the stiffness and the Berry phases are by finite differences on the k-point (¼, ¼, ¼).", "definitions": "Permittivities are relative and at fixed strain, stiffnesses are at fixed field, and piezoelectric constants are the proper ones. All are those of one domain, with no part from moving walls, hopping defects or a change of phase. Axes 1, 2 and 3 are x, y and z, which lie along or near each cell's a, b and c. In the polar phase a is the long axis, and c points along the polarisation as counted from the fluorite structure. The tetragonal phase has a cell like the fluorite's, and its fourfold axis is that of its largest shift, which is usually a. d33f is along the normal of the film, with the plane across it clamped. A mean is a third of the trace. Stiffnesses are the slopes of the stress in the strained state, and C13 is that of σ3. The effective polar frequency is that at which one vibration with all the Born charges' strength would give the ions' part of the permittivity. The shifts are means along axis 3, for a field or a strain along it, and linearity is tested only there. Coordinations are Hoppe's effective ones.", "known_errors": ["Mean errors of r²SCAN+rVV10 against measurements at room temperature, with marks that were set beforehand: monoclinic and polar fluorites' static permittivity, 17% on 4 values (mark 25%); bulk yttria-stabilised zirconia's static permittivity, 21% on 4 values (mark 20%) and 44% on 1 change with doping, which misses; doped tetragonal and cubic films' static permittivity, 41% on 6 values (mark 25%), which misses; yttria-stabilised zirconia's optical permittivity, 9% on 1 value (mark 10%).", "For HfO2 and its alloys alone, the sizes were off by these amounts: static permittivity −31 to +145% (8 values).", "For ZrO2 and its alloys alone, the sizes were off by these amounts: static permittivity −11 to +27% (6 values); optical permittivity +9% (1 value).", "Laboratories differ by up to about half on these permittivities. Stiffnesses, piezoelectric constants, strained films and uncompensated vacancies weren't checked against measurements.", "Against denser k-meshes, in one or two doped cells, the semilocal permittivities, stiffnesses and e33 moved by 0.2% at most, and the shears' e by under 2%, but the one k-point splits tetragonal HfO2's two equal principal values by up to 6%.", "In 16 polar cells VASP, along our DFT code's patterns of shifts, differed on average by 2.9% in the ions' part of ε33, 3.7% in e33 and 0.6% in C33.", "In 3 doped hafnias, the standard deviation between two or three quasi-random arrangements was 0 to 2% in the monoclinic phase's mean static permittivity, 1 to 5% in the polar one's, 18 to 39% in the tetragonal one's and 7 to 43% in e33.", "In 5 doped zirconias, the standard deviation between two or three quasi-random arrangements was 0 to 1% in the monoclinic phase's mean static permittivity, 1 to 10% in the polar one's, 2 to 7% in the tetragonal one's and 3 to 32% in e33."], "doubts": ["Some of these results are doubtful; see the notes after them."], "phases": {"polar orthorhombic (Pca2₁)": {"mean_static_permittivity": {"r²SCAN+rVV10": 20.3, "r²SCAN": 20.9, "PBEsol": 21.6, "LDA": 20.6}, "static_permittivity_normal_to_the_film": {"r²SCAN+rVV10": 21.4, "r²SCAN": 22.2, "PBEsol": 22.7, "LDA": 21.5}, "static_permittivity_11_22_33": {"r²SCAN+rVV10": [18.0, 21.3, 21.6], "r²SCAN": [18.5, 22.1, 22.1], "PBEsol": [19.1, 23.1, 22.6], "LDA": [18.2, 22.0, 21.7]}, "mean_optical_permittivity": {"r²SCAN+rVV10": 4.7, "r²SCAN": 4.67, "PBEsol": 5.1, "LDA": 5.12}, "e33_C_per_m2": {"r²SCAN+rVV10": -1.72, "r²SCAN": -1.49, "PBEsol": -1.61, "LDA": -1.86}, "e31_C_per_m2": {"r²SCAN+rVV10": -1.02, "r²SCAN": -1.17, "PBEsol": -0.97, "LDA": -0.78}, "e32_C_per_m2": {"r²SCAN+rVV10": -1.5, "r²SCAN": -1.45, "PBEsol": -1.43, "LDA": -1.46}, "e15_C_per_m2": {"r²SCAN+rVV10": -0.12, "r²SCAN": -0.16, "PBEsol": -0.11, "LDA": -0.04}, "e24_C_per_m2": {"r²SCAN+rVV10": 0.69, "r²SCAN": 0.69, "PBEsol": 0.74, "LDA": 0.77}, "d33f_pm_per_V": {"r²SCAN+rVV10": -3.28, "r²SCAN": -3.59, "PBEsol": -3.21, "LDA": -2.79}, "C11_C22_C33_GPa": {"r²SCAN+rVV10": [427, 407, 396], "r²SCAN": [410, 407, 403], "PBEsol": [406, 390, 382], "LDA": [439, 409, 391]}, "C23_C13_C12_GPa": {"r²SCAN+rVV10": [140, 142, 179], "r²SCAN": [140, 135, 170], "PBEsol": [137, 140, 173], "LDA": [145, 157, 193]}, "C44_C55_C66_GPa": {"r²SCAN+rVV10": [94, 92, 132], "r²SCAN": [92, 87, 127], "PBEsol": [86, 85, 124], "LDA": [91, 93, 133]}, "gap_eV": {"r²SCAN+rVV10": 3.75, "r²SCAN": 3.83, "PBEsol": 3.34, "LDA": 3.28, "HSE06": 4.85}, "lattice_constants_A": {"r²SCAN+rVV10": [5.201, 5.002, 5.054], "r²SCAN": [5.216, 5.016, 5.071], "PBEsol": [5.197, 5.003, 5.054], "LDA": [5.15, 4.962, 5.009]}, "what_explains_them_in_r²SCAN+rVV10": {"angles_deg": [88.3, 88.5, 88.6], "volume_per_cation_site_A3": 32.84, "density_g_per_cm3": 10.551, "by_element": {"Gd": {"coordination": 6.4, "bond_A": 2.274, "bader_charge_e": 2.19, "mean_born_charge_e": 4.04, "shift_against_O_pm_per_MV_per_cm": 0.89, "shift_against_O_pm_per_percent_of_strain": -2.1}, "Hf": {"coordination": 6.7, "bond_A": 2.115, "bader_charge_e": 2.72, "mean_born_charge_e": 5.17, "shift_against_O_pm_per_MV_per_cm": 0.69, "shift_against_O_pm_per_percent_of_strain": -1.16}, "O": {"coordination": 3.4, "bond_A": 2.12, "bader_charge_e": -1.37, "mean_born_charge_e": -2.59}}, "mean_stress_in_the_plane_GPa": -8.2, "anions'_mean_polar_shift_A": 0.283, "vacancies'_and_guest_anions'_sites": [{"what": "anion vacancy", "bonded_sites": ["Gd", "Hf", "Hf"], "nearest_dopant_A": 2.0}], "effective_polar_frequency_per_cm": 315, "ions'_part_of_the_permittivity_33": {"linear": 17.0, "between fields of ±1 MV/cm": 17.0}, "with_the_ions_clamped": {"e33_C_per_m2": 0.59, "C33_GPa": 466}, "ions'_part_of_e33_C_per_m2": {"linear": -2.31, "between strains of ±0.5%": -2.31}}}, "tetragonal (P4₂/nmc)": {"orientation": "It has its fourfold axis at about 55° to the film's normal.", "mean_static_permittivity": {"r²SCAN+rVV10": 28.1, "r²SCAN": 26.6, "PBEsol": 29.0, "LDA": 26.0}, "static_permittivity_normal_to_the_film": {"r²SCAN+rVV10": 26.6, "r²SCAN": 22.4, "PBEsol": 24.1, "LDA": 25.3}, "static_permittivity's_principal_values": {"r²SCAN+rVV10": [18.3, 27.9, 38.1], "r²SCAN": [18.0, 24.9, 37.0], "PBEsol": [19.0, 26.3, 41.8], "LDA": [19.5, 27.4, 31.2]}, "mean_optical_permittivity": {"r²SCAN+rVV10": 4.64, "r²SCAN": 4.59, "PBEsol": 5.0, "LDA": 5.08}, "gap_eV": {"r²SCAN+rVV10": 4.8, "r²SCAN": 4.8, "PBEsol": 4.25, "LDA": 4.3, "HSE06": 5.96}, "lattice_constants_A": {"r²SCAN+rVV10": [5.213, 5.093, 5.073], "r²SCAN": [5.242, 5.121, 5.091], "PBEsol": [5.217, 5.109, 5.078], "LDA": [5.145, 5.043, 5.027]}, "share_of_Hf_and_Zr_with_eight_bonds_of_those_that_vacancies_allow": {"r²SCAN+rVV10": 0.27, "r²SCAN": 0.11, "PBEsol": 0.11, "LDA": 0.34}, "what_explains_them_in_r²SCAN+rVV10": {"angles_deg": [87.2, 88.2, 87.6], "volume_per_cation_site_A3": 33.58, "density_g_per_cm3": 10.318, "by_element": {"Gd": {"coordination": 7.2, "bond_A": 2.346, "bader_charge_e": 2.21, "mean_born_charge_e": 4.03, "shift_against_O_pm_per_MV_per_cm": 1.96}, "Hf": {"coordination": 6.5, "bond_A": 2.122, "bader_charge_e": 2.73, "mean_born_charge_e": 5.15, "shift_against_O_pm_per_MV_per_cm": 2.06}, "O": {"coordination": 3.3, "bond_A": 2.132, "bader_charge_e": -1.37, "mean_born_charge_e": -2.58}}, "mean_stress_in_the_plane_GPa": -1.7, "anions'_mean_tetragonal_shift_along_a_b_c_A": [0.26, 0.04, 0.0], "vacancies'_and_guest_anions'_sites": [{"what": "anion vacancy", "bonded_sites": ["Hf", "Hf", "Hf", "Hf"], "nearest_dopant_A": 4.0}], "effective_polar_frequency_per_cm": 252, "ions'_part_of_the_permittivity_33": {"linear": 33.0, "between fields of ±1 MV/cm": 46.8}}}, "monoclinic (P2₁/c)": {"orientation": "It has its long axis (when stress-free) at about 55° to the film's normal, its twofold axis at about 55° to the film's normal and the normal within its acute angle.", "mean_static_permittivity": {"r²SCAN+rVV10": 21.7, "r²SCAN": 21.6, "PBEsol": 22.2}, "static_permittivity_normal_to_the_film": {"r²SCAN+rVV10": 22.5, "r²SCAN": 22.1, "PBEsol": 22.7}, "static_permittivity's_principal_values": {"r²SCAN+rVV10": [16.5, 21.1, 27.4], "r²SCAN": [16.6, 21.0, 27.3], "PBEsol": [17.4, 21.6, 27.7]}, "mean_optical_permittivity": {"r²SCAN+rVV10": 4.55, "r²SCAN": 4.52, "PBEsol": 4.92}, "gap_eV": {"r²SCAN+rVV10": 4.49, "r²SCAN": 4.56, "PBEsol": 4.01, "HSE06": 5.61}, "lattice_constants_A": {"r²SCAN+rVV10": [5.068, 5.138, 5.313], "r²SCAN": [5.078, 5.158, 5.344], "PBEsol": [5.067, 5.141, 5.32]}, "no_value": {"LDA": "It relaxed to a structure nearer to the tetragonal phase. It ended 0.25 Å rms from the pure tetragonal phase, with 1 atom over 0.7 Å from its sites, and 19% of the way to the polar phase."}, "what_explains_them_in_r²SCAN+rVV10": {"angles_deg": [84.2, 87.1, 88.6], "volume_per_cation_site_A3": 34.36, "density_g_per_cm3": 10.084, "by_element": {"Gd": {"coordination": 6.7, "bond_A": 2.312, "bader_charge_e": 2.21, "mean_born_charge_e": 3.97, "shift_against_O_pm_per_MV_per_cm": 0.52}, "Hf": {"coordination": 6.3, "bond_A": 2.112, "bader_charge_e": 2.72, "mean_born_charge_e": 5.14, "shift_against_O_pm_per_MV_per_cm": 0.5}, "O": {"coordination": 3.3, "bond_A": 2.123, "bader_charge_e": -1.37, "mean_born_charge_e": -2.57}}, "mean_stress_in_the_plane_GPa": -2.1, "vacancies'_and_guest_anions'_sites": [{"what": "anion vacancy", "bonded_sites": ["Hf", "Hf", "Hf"], "nearest_dopant_A": 3.6}], "effective_polar_frequency_per_cm": 294, "ions'_part_of_the_permittivity_33": {"linear": 12.4, "between fields of ±1 MV/cm": 12.4}}}}, "changes": {"from": "HfO2 with Gd on 6.25% of the cation sites and compensating vacancies on 1.56% of the O sites, as a (111) film at 0% biaxial strain", "the polar phase's static permittivity normal to the film": {"r²SCAN+rVV10": 0.3, "r²SCAN": 0.4, "PBEsol": 0.3, "LDA": 0.2, "methods_agree_on_the_sign": "too close to tell"}, "the polar phase's e33, in C/m²": {"r²SCAN+rVV10": -0.35, "r²SCAN": -0.26, "PBEsol": -0.34, "LDA": -0.45, "methods_agree_on_the_sign": "yes"}, "the polar phase's d33 with its plane clamped, in pm/V": {"r²SCAN+rVV10": -1.2, "r²SCAN": -1.34, "PBEsol": -1.29, "LDA": -1.19, "methods_agree_on_the_sign": "yes"}, "the tetragonal phase's static permittivity normal to the film, with its fourfold axis at about 55° to the film's normal": {"r²SCAN+rVV10": -2.9, "r²SCAN": -6.3, "PBEsol": -7.1, "LDA": -3.9, "methods_agree_on_the_sign": "yes", "note": "In at least one method the other case's tetragonal cell is far from its pure phase."}, "the monoclinic phase's static permittivity normal to the film, with its long axis (when stress-free) at about 55° to the film's normal, its twofold axis at about 55° to the film's normal and the normal within its acute angle": {"r²SCAN+rVV10": -0.1, "r²SCAN": -0.5, "PBEsol": 0.0, "methods_agree_on_the_sign": "too close to tell", "note": "In at least one method the other case's monoclinic cell is far from its pure phase."}}, "r²SCAN+rVV10_structure_of_the_polar_phase": {"cell_A": [[10.399, 0.132, 0.158], [0.108, 10.003, 0.158], [0.108, 0.132, 10.107]], "fractional_positions": {"Gd": "0.9911 0.9997 0.9954; 0.7602 0.4921 0.7453", "Hf": "0.9843 0.9917 0.5011; 0.0189 0.7554 0.7504; 0.0193 0.7580 0.2504; 0.9854 0.4909 0.9999; 0.9849 0.4915 0.4967; 0.0143 0.2578 0.7496; 0.0187 0.2612 0.2541; 0.7647 0.9837 0.7463; 0.7679 0.9932 0.2536; 0.7413 0.7686 0.0191; 0.7346 0.7613 0.4956; 0.7667 0.4895 0.2492; 0.7323 0.2585 0.0025; 0.7333 0.2561 0.4981; 0.4857 0.9932 0.9959; 0.4831 0.9948 0.4965; 0.5006 0.7641 0.7427; 0.5154 0.7588 0.2489; 0.4862 0.4908 0.0041; 0.4860 0.4878 0.5022; 0.5156 0.2542 0.7527; 0.5166 0.2581 0.2516; 0.2601 0.9903 0.7492; 0.2663 0.9898 0.2474; 0.2344 0.7563 0.9988; 0.2316 0.7578 0.4975; 0.2659 0.4846 0.7487; 0.2679 0.4898 0.2519; 0.2331 0.2627 0.0051; 0.2334 0.2577 0.4995", "O": "0.8615 0.8441 0.8728; 0.8814 0.8468 0.6243; 0.8722 0.8545 0.3773; 0.8774 0.8483 0.1336; 0.9354 0.5900 0.8204; 0.8210 0.5912 0.5504; 0.9373 0.5843 0.3083; 0.8111 0.5849 0.0587; 0.8740 0.3413 0.8797; 0.8822 0.3504 0.6215; 0.8685 0.3546 0.3762; 0.8827 0.3559 0.1277; 0.9289 0.0828 0.7912; 0.8097 0.0805 0.5614; 0.9342 0.0894 0.3185; 0.8085 0.0923 0.0778; 0.6190 0.8597 0.8724; 0.6279 0.8913 0.6244; 0.6163 0.8932 0.3739; 0.6310 0.9024 0.1264; 0.5791 0.6479 0.5881; 0.6868 0.6644 0.3145; 0.5710 0.6587 0.0670; 0.6121 0.3848 0.8791; 0.6259 0.3817 0.6208; 0.6197 0.3964 0.3733; 0.6326 0.3942 0.1272; 0.6767 0.1447 0.8295; 0.5639 0.1548 0.5702; 0.6816 0.1608 0.3223; 0.5595 0.1612 0.0704; 0.3655 0.8549 0.8727; 0.3779 0.8533 0.6193; 0.3679 0.8528 0.3722; 0.3874 0.8535 0.1202; 0.4512 0.5871 0.8209; 0.3235 0.5916 0.5730; 0.4361 0.5887 0.3208; 0.3197 0.5892 0.0719; 0.3683 0.3539 0.8752; 0.3812 0.3498 0.6252; 0.3716 0.3545 0.3777; 0.3811 0.3521 0.1271; 0.4317 0.0816 0.8129; 0.3139 0.0877 0.5690; 0.4332 0.0875 0.3169; 0.3173 0.0865 0.0651; 0.1229 0.8827 0.8659; 0.1318 0.8945 0.6211; 0.1177 0.8953 0.3734; 0.1418 0.8866 0.1283; 0.1912 0.6540 0.8187; 0.0687 0.6566 0.5693; 0.1852 0.6584 0.3223; 0.0635 0.6622 0.0653; 0.1192 0.3931 0.8749; 0.1336 0.3938 0.6263; 0.1210 0.3948 0.3752; 0.1345 0.4044 0.1272; 0.1763 0.1532 0.8295; 0.0647 0.1617 0.5646; 0.1879 0.1609 0.3205; 0.0718 0.1740 0.0808"}}, "notes_on_the_results": {"doubts": ["In every method the tetragonal cell has distorted with the cell's own period, and only 11 to 34% of the Hf and Zr that could have eight bonds keep them. That can halve its permittivity.", "The tetragonal phase's ions don't respond linearly to fields of ±1 MV/cm in r²SCAN+rVV10, so its linear values may hold only for much smaller ones.", "In every method the monoclinic cell lies 39 to 45% of the way from the pure phase to the tetragonal phase, so its permittivity can be far from an undistorted one's."]}, "run_times": ["one phase's search with PET-MAD, and its r²SCAN+rVV10 relaxations in our DFT code, 3 runs (95 atoms): 1,047 to 1,539 s each on 4 vCPUs (AMD EPYC).", "one phase's search with PET-MAD, and its r²SCAN+rVV10 relaxations in our DFT code, 3 runs (95 atoms): 1,189 to 1,769 s each on 8 vCPUs (AMD EPYC).", "one phase's r²SCAN+rVV10 relaxations in our DFT code as a clamped film, with starts and steps from PET-MAD, 3 runs (95 atoms): 174 to 648 s each on 8 vCPUs (Intel Xeon).", "r²SCAN+rVV10 relaxations and responses to fields and strains, for 3 phases, in our DFT code (95 atoms): 7,627 s on 16 vCPUs (Intel Xeon).", "the phases relaxed again in r²SCAN, in our DFT code, with steps from PET-MAD (95 atoms): 908 s on 8 vCPUs (Intel Xeon).", "r²SCAN relaxations and responses to fields and strains, for 3 phases, in our DFT code (95 atoms): 1,817 s on 16 vCPUs (AMD EPYC).", "the phases relaxed again in PBEsol, in our DFT code, with steps from PET-MAD (95 atoms): 353 s on 8 vCPUs (Intel Xeon).", "PBEsol relaxations and responses to fields and strains, for 3 phases, in our DFT code (95 atoms): 3,794 s on 16 vCPUs (Intel Xeon).", "the phases relaxed again in LDA, in our DFT code, with steps from PET-MAD (95 atoms): 275 s on 8 vCPUs (Intel Xeon).", "LDA relaxations and responses to fields and strains, for 2 phases, in our DFT code (95 atoms): 791 s on 16 vCPUs (AMD EPYC).", "HSE06 single points in our DFT code, with a search for lower electronic states (95 atoms): 1,997 s on 16 vCPUs (Intel Xeon)."]}